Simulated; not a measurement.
{"formula": "Zr2ON2", "space_group": "P1", "property": "point defect", "of": {"defect": "Tb on Zr's site", "site": ["Zr", "1a", 0.7876, 0.3154, 0.0439]}, "method": {"name": "HSE06 supercell at one k-point, with the atoms held where r²SCAN left them after a search in PBEsol, and corrected for its size, with the 4f electrons of Tb held in the core, as many as Tb³⁺ has", "program": "VASP 6.6.1, with our DFT code for the band gap and the permittivities, and pydefect 0.10.1 for the correction", "known_error": "This sort of defect wasn't checked systematically, but donors' levels deeper than 0.1 eV were 0.3 eV from measured ones on average, and anion vacancies' 0.5 eV; any level at which the 4f shell of Tb gains or loses an electron is missing, and so is any charge that needs one; it binds localised holes less deeply than our study in r²SCAN, by up to 2 eV in the widest gaps."}, "notes": ["Charges from +1 to −1 were calculated, in a supercell of 80 atoms whose images lie 10.1 Å apart. There, at one mean-value k-point, away from Γ, VASP relaxed eleven defect structures with PBEsol, and then, with r²SCAN, the best at each charge that the defect held. A relaxation stops, often at its first step in the second functional, once it is predicted to gain under 4 meV more in the first or 8 meV in the second, and that gain is counted. One that runs out of steps may have up to 50 meV left. The size correction (after Kumagai and Oba) uses a static permittivity of 26 to 30 by axis. Of three sites it is on the one that is lowest at a charge of −1, by 0.13 and 0.30 eV in PBEsol. Its other charges were started only there, and on another site its levels may differ. Of the 16 sites that Zr has, only three were calculated.", "The 4f electrons of Tb are held in the core, so any band edge, level or trapping that they would bring is left out.", "Only the nearest neighbours are listed, so longer bonds may be left out.", "The remaining notes are on the crystal's structure and ground state.", "The gap in r²SCAN is typically 20 to 30% too narrow, by our tests."], "caution": "Some of these results are doubtful; see the notes after them.", "values": {"host_band_gap_eV": 2.65, "stable_charges": [0, -1], "further_charges_may_be_stable": true, "transition_levels": [{"charges": "0/-1", "above_valence_band_eV": null, "below_conduction_band_eV": null}]}, "structure": {"cell": {"a": 8.784, "b": 8.788, "c": 8.79, "alpha": 109.63, "beta": 109.41, "gamma": 109.35}, "sites": [["Zr", "1a", 0, 0, 0], ["Zr", "1a", 0.0012, 0.4944, 0.5106], ["Zr", "1a", 0.0302, 0.2719, 0.8198], ["Zr", "1a", 0.21, 0.2385, 0.5383], ["Zr", "1a", 0.2387, 0.0142, 0.7858], ["Zr", "1a", 0.2442, 0.5279, 0.2992], ["Zr", "1a", 0.2882, 0.8159, 0.0389], ["Zr", "1a", 0.4627, 0.7696, 0.749], ["Zr", "1a", 0.4892, 0.0564, 0.5672], ["Zr", "1a", 0.5119, 0.5708, 0.0764], ["Zr", "1a", 0.529, 0.2729, 0.3287], ["Zr", "1a", 0.7157, 0.7443, 0.5426], ["Zr", "1a", 0.7391, 0.5291, 0.7797], ["Zr", "1a", 0.7413, 0.0186, 0.2923], ["Zr", "1a", 0.7876, 0.3154, 0.0439], ["Zr", "1a", 0.9616, 0.7697, 0.2564], ["O", "1a", 0.0242, 0.7512, 0.0315], ["O", "1a", 0.2342, 0.5567, 0.0456], ["O", "1a", 0.2908, 0.3005, 0.824], ["O", "1a", 0.4725, 0.4809, 0.2714], ["O", "1a", 0.5227, 0.0641, 0.8366], ["O", "1a", 0.7342, 0.2477, 0.2363], ["O", "1a", 0.7813, 0.2852, 0.7797], ["O", "1a", 0.9894, 0.0372, 0.2551], ["N", "1a", 0.0071, 0.2542, 0.0601], ["N", "1a", 0.0186, 0.5684, 0.2999], ["N", "1a", 0.2052, 0.7559, 0.7557], ["N", "1a", 0.2159, 0.9833, 0.5178], ["N", "1a", 0.2618, 0.49, 0.5256], ["N", "1a", 0.2816, 0.0721, 0.0606], ["N", "1a", 0.4769, 0.3012, 0.5524], ["N", "1a", 0.4851, 0.7976, 0.5154], ["N", "1a", 0.5129, 0.0191, 0.324], ["N", "1a", 0.5205, 0.7866, 0.0185], ["N", "1a", 0.7003, 0.5104, 0.012], ["N", "1a", 0.72, 0.7672, 0.8053], ["N", "1a", 0.7611, 0.7989, 0.3323], ["N", "1a", 0.7878, 0.5335, 0.556], ["N", "1a", 0.974, 0.2637, 0.5613], ["N", "1a", 0.9777, 0.9957, 0.742]], "relaxed_in": "r²SCAN", "starting_structure": "a calculated one from the Materials Project"}, "ground_state": {"method": "r²SCAN", "program": "our DFT code", "energy_above_hull_meV_per_atom": 0, "magnetic_order": "none"}, "notes_on_the_results": {"notes": ["VASP then ran HSE06 on two of the defect's structures and on the perfect cell, with the atoms held. Those are the states that were stable in r²SCAN or might become so, and the hybrid hasn't tested any other charge. The valence-band top is the perfect cell's highest level, moved by r²SCAN's step from its k-point to the true top, and the gap of 2.6 eV is HSE06's by our DFT code.", "A carrier is widely spread in the hybrid. In so small a cell its exchange with itself and the size correction then make its level too deep, so that isn't settled. In our tests such acceptors came out 0.15 to 0.35 eV deeper than measured.", "As the Fermi level rises through the gap, the defect's charge goes from 0 to −1. (0/−1) isn't settled, and came out 0.15 eV above the valence-band top and 2.50 eV below the conduction-band bottom. No positive state was found to be stable in the gap (but no starting structure put a second hole into the first one's distortion).", "Counting from the valence-band top, the study from r²SCAN's energies, in the same gap, has (0/−1) at 0.14 eV. That study's energy at a charge of 0 isn't plain r²SCAN's, whose self-interaction tends to spread a carrier. The trapped hole's energy is taken from its orbital, as calculated in the same structure without that carrier.", "At a charge of −1, it has 3 O at 2.22 to 2.32 Å and 3 N at 2.29 to 2.33 Å, where Zr had 3 O at 2.11 to 2.23 Å and 3 N at 2.14 to 2.18 Å. At a charge of 0, with one unpaired electron and 60% of the atoms' spin on two N, it has 3 O at 2.20 to 2.32 Å and 3 N at 2.28 to 2.38 Å, where Zr had 3 O at 2.11 to 2.23 Å and 3 N at 2.14 to 2.18 Å.", "At a charge of 0 a carrier has a wide orbital, which in so small a cell gains up to 0.13 eV too much by exchange with itself, so it may be bound that much less.", "HSE06 often makes so wide a gap too narrow, by a few tenths of an eV or, in the widest, by over 2 eV, so levels may lie further from one edge or both than is given, and one just inside the true gap may be missed.", "Another form of this crystal is 2 meV per atom lower, so this one may be unstable to a distortion that this supercell can't hold."]}, "run_times": {"this_property": ["Our DFT code, r²SCAN single point (40 atoms, 3×3×3 k-mesh): 23 s on 16 vCPUs (Intel Xeon).", "Our DFT code, HSE06 single point with band energies (40 atoms, 3×3×3 k-mesh, bands at 2 k-points): 7.7 min on 32 vCPUs (Intel Xeon).", "Our DFT code, r²SCAN single point with band energies (40 atoms, 48 k-points, bands at 4 k-points): 19 s on 16 vCPUs (Intel Xeon).", "Our DFT code, r²SCAN DFPT Γ-point phonons, permittivity and Born charges with their ground state (40 atoms, 3×3×3 k-mesh, further k-points of its own for the field's response): 8.4 min on 16 vCPUs (Intel Xeon).", "pydefect, finite-size charge corrections, 17 runs: 2 to 3 s each on 4 vCPUs, summing to 35 s.", "Its runs, timed or not, include those on the perfect crystal, and the semilocal search for the defect's structures."]}}